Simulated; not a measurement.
{"formula": "CaLaSi4", "space_group": "I-4m2", "property": "optical response and colour of a metal", "method": {"name": "r²SCAN", "program": "dft", "known_error": "In our tests on 21 metals, its reflectance near 633 nm missed the measured one by 4 percentage points in the median, but by 19 to 28 in copper, TiN and AuAl₂, and in an earlier test by 38 in VN."}, "notes": ["The spectrum is that of independent particles, without local fields or spin–orbit coupling. The free electrons' damping isn't calculated, but taken as 0.1 eV. The transitions between bands are smeared by 0.1 eV, and their lifetimes, which would smooth peaks and dips, are left out.", "A reflectance is a flat surface's at normal incidence, and the colour is that of its mirror reflection in daylight. They and ε are means over polarisations. The film is free-standing and has that mean ε, and the sunlight is AM1.5G. The sphere is far smaller than the wavelength, and a value for a range is a mean over photon energy. The dip is the lowest clear local minimum from 390 to 750 nm, and its place is only rough.", "r²SCAN misplaces the f levels of La, so the transitions from or to them are unreliable.", "The lowest plasmon is taken as the first energy at which ε₁ rises through zero with an ε₂ under 2, or under 5 if that zero is sharp. The strongest peak of energy loss can lie far higher. Over 8 eV ε₁ often grazes zero, so the plasmon can be many eV wide, and another zero could have counted. Its energy hasn't been tested against measurement."], "values": {"unscreened_plasma_energy_of_free_electrons_eV": 4.15, "least_unscreened_plasma_energy_over_polarisations_eV": 2.56, "polarisation_of_plasmon_and_onset": "across c", "lowest_plasmon_eV": 14.8, "interband_onset_eV": null, "reflectance_percent": {"450 nm": 47, "550 nm": 51, "633 nm": 53, "650 nm": 53}, "permittivity_at_633_nm": {"ε1": -0.85, "ε2": 18}, "dip_in_reflectance": {"wavelength_nm": 440, "reflectance_percent": 46}, "interband_ε2": {"0.5 eV": 36, "0.75 eV": 30, "1 eV": 32, "1.25 eV": 25, "1.5 eV": 26, "2 eV": 18, "3 eV": 15, "5 eV": 8.6}, "plasmonic_quality_−ε1/ε2_at_633_nm": 0.05, "colour_CIELAB": {"L*": 76, "a*": 1, "b*": 3, "C*": 4}, "sunlight_absorbed_by_an_opaque_piece_percent": 43, "daylight_through_a_10_nm_film_percent": 27, "width_of_hyperbolic_range_eV": 0.0, "absorption_of_a_small_sphere_in_water_um2_per_um3": {"400 to 700 nm": 16, "700 to 1350 nm": 5.3}, "mean_interband_ε2_from_800_to_2500_nm": 30}, "structure": {"cell": {"a": 4.37, "c": 13.42}, "sites": [["Ca", "2a", 0, 0, 0], ["La", "2c", 0, 0.5, 0.25], ["Si", "4e", 0, 0, 0.4142], ["Si", "4f", 0, 0.5, 0.6641]], "relaxed_in": "r²SCAN", "starting_structure": "a calculated one from the Materials Project"}, "ground_state": {"method": "r²SCAN", "program": "dft", "energy_above_hull_meV_per_atom": 0, "magnetic_order": "none"}, "notes_on_the_results": {"notes": ["The free electrons' plasma energy is 4.15 eV (4.8 across c and 2.6 along c). The plasmon is given for light polarised across c, where the crystal conducts best. That polarisation's ε₁ first rises through zero at 2.07 eV, but with an ε₂ of 16 that is too damped to count as a plasmon. The lowest zero that is sharp, or has little loss, is the plasmon at 14.80 eV.", "For light polarised across c, the ε₂ of the transitions between bands is already over 1 at 0.3 eV, the lowest energy that is looked at, so no onset is given. A clear window, in which it stays under 1 just above the plasmon, is looked for only where the plasmon lies under 5 eV.", "At 633 nm, depending on the polarisation, it reflects 50% across c and 57% along c, a contrast of 7 points.", "The absorption of a small sphere of it in water has no strong, clear peak between 0.5 and 5 eV, but rises to 63 μm² per μm³ by 5 eV. The sphere's plasmon needs ε₁ near −3.5 and a small ε₂.", "From 0.35 eV to 1.79 eV, ε₁ is negative for one polarisation and positive for another, and that is the widest of several such stretches. But to count as hyperbolic it has to be larger in size than ε₂ in both, and no such range is 0.05 eV wide. Within that stretch it comes nearest at 0.69 eV, where ε is −24 + 39i across c and 18 + 28i along c."]}, "run_times": {"this_property": ["r²SCAN single point with independent-particle optics (6 atoms, 512 k-points, 54 empty bands): 5.5 min on 4 vCPUs (AMD EPYC)."]}}